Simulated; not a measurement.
{"material": "amorphous SiO₂/largely crystalline HfO₂ with an oxide layer of 75% Zr and 25% Pr", "family": "dipole layers between amorphous silica and largely crystalline hafnia", "design": {"dopant": "Pr", "codopant": "Zr", "share": 75}, "added_cations_1e14_per_cm2": {"Pr": 1.81, "Zr": 5.44}, "method": "Learned potentials made this structure. NEP89 quenched the two films, and PET-MAD relaxed them, and then, with every mass set to 25 u, melted the middle of the stack at 5000 K, held it at 3200 K for 4.5 ps, cooled it to 1400 K in 9 ps and then to 100 K, and relaxed it. r²SCAN in our DFT code at 500 eV (PAW, Γ point, dipole correction) then relaxed it for up to 12 steps, towards 0.12 eV/Å. Atoms tagged 0 stayed where the potentials put them, and those tagged 2 moved as one body. The undoped stacks' and crystalline oxides' values were calculated beforehand in our DFT code, with the same PAW files. A threshold shift is the vacuum step of a blank, which is the same stack with a layer of HfO₂, less this stack's. The learned potential is poor for open 4f shells, so it melted La in place of Pr, and only the DFT relaxation tells the two apart. There Pr is trivalent, with its 4f electrons held in the core, so their levels are left out of the gap.", "check_against_measurements": "This method missed its check: for six elements, differences between mean shifts were 0.32 V off, where 0.25 was allowed and predicting no change gives 0.44. That supports a large change's direction, and not its size. The other quantities are unchecked. No measured shift was compared for Pr. No measured shift was compared for Zr.", "limits": "There is no silicon channel, gate metal or fixed charge, and the layer was put at the interface by hand. The potentials have no explicit long-range electrostatics. PET-MAD's energies favour large dipoles more than r²SCAN's do, so it probably exaggerates differences between layers. The slab's free faces can set its gap. The melt's height is fixed by an assumed volume for each oxide, which the added thickness mostly repeats.", "note": "This is one small glass. Its step scatters from glass to glass by 0.6 to 1.2 V, depending on the layer, so only the mean of many is a prediction. A state's shares are as our DFT code divides it among the atoms, and another division would give other shares.", "caution": "Some of these results are doubtful; see the notes after them.", "zero_of_the_shifts": "The blank only adds HfO₂ to HfO₂, which should shift nothing, yet its vacuum step lies 0.26 ± 0.05 V from that of the stack with no layer, for an unknown cause. So the zero of these shifts is unsure by about that much, and those from the blank were mostly more negative than the measured ones.", "threshold_shift_of_all_cells_V": {"mean": -0.261, "standard_error": 0.068, "cells": 128, "mean_from_the_stack_with_no_layer": 0.004}, "r2SCAN": {"vacuum_step_hafnia_less_silica_eV": -0.689, "slab_gap_eV": 4.182, "highest_filled_state_shares": {"O": 0.95, "Si": 0.0, "Hf": 0.02, "Zr": 0.01, "Pr": 0.01}, "lowest_empty_state_shares": {"O": 0.39, "Si": 0.0, "Hf": 0.41, "Zr": 0.19, "Pr": 0.0}, "threshold_shift_V": -0.707, "largest_force_left_eV_per_angstrom": 0.042, "dopants": {"Pr": {"effective_coordination_number": 5.39, "oxygen_bond_angstrom": 2.439, "share_of_its_oxygens_on_Si": 0.5, "share_of_its_oxygens_on_Hf": 0.33}, "Zr": {"effective_coordination_number": 5.22, "oxygen_bond_angstrom": 2.079, "share_of_its_oxygens_on_Si": 0.27, "share_of_its_oxygens_on_Hf": 0.58}}, "Si_O_Si_bridges": 42, "oxygens_on_one_Si": 12, "O_O_bonds": 0}, "structure_from_the_learned_potentials": {"cell_angstrom": [10.5, 10.5, 29.0], "elements": "O O Si O Si O O O O O Si Si O O O O O O O Si O O Si O O O O O Si O O O O Si O Si O Si O O Si O O O Si O O O Si O Si Si Si Si Si O O O O O O O O O Si Si Si Si O Si O Si O O O Hf O O O O O O O Hf Hf O O O O O Hf Hf O O O O O O Hf Hf O O Hf O Hf O O Hf Hf O Hf Hf O O Hf O Hf O O Hf O O O O O O Hf O Hf O O Hf O O O Hf O Hf Hf O O Hf Hf O O O O O Zr O Pr O Zr O O O O Zr Zr Pr Zr O Zr O O O O", "tags": "11101100100001111100010011001010101110101001101101000000001100000111111121221212111222211121221111211111122112211222122221212222112211121122211211111111111111111111111", "positions_angstrom": [[1.719, 2.435, 14.346], [10.498, 3.904, 9.55], [2.292, 0.48, 9.401], [2.556, 7.418, 8.649], [0.114, 2.524, 10.478], [0.097, 7.48, 9.864], [2.048, 0.667, 7.822], [3.734, 3.728, 5.888], [1.653, 9.546, 9.789], [0.396, 8.59, 7.604], [4.088, 7.032, 8.299], [5.14, 9.681, 6.77], [4.251, 5.845, 7.211], [8.787, 6.216, 14.951], [5.084, 0.289, 12.179], [9.024, 6.04, 11.288], [1.185, 7.008, 14.503], [0.169, 4.438, 16.136], [7.866, 5.01, 7.499], [4.957, 4.532, 6.573], [5.914, 10.472, 7.971], [8.294, 10.433, 9.142], [1.022, 4.642, 8.462], [4.654, 8.32, 7.509], [6.467, 1.443, 10.357], [6.138, 9.366, 10.164], [7.579, 8.41, 7.8], [7.849, 2.363, 8.239], [8.031, 6.063, 16.409], [9.134, 9.117, 5.728], [0.263, 2.523, 12.075], [1.551, 3.405, 7.55], [7.297, 4.311, 9.916], [1.189, 8.236, 8.952], [10.227, 8.012, 12.548], [0.856, 8.384, 13.744], [5.406, 8.579, 14.737], [7.139, 3.821, 8.319], [4.95, 8.09, 12.208], [9.204, 5.132, 5.356], [2.456, 5.151, 11.143], [6.347, 9.361, 5.694], [3.873, 10.435, 6.096], [2.255, 5.001, 9.511], [5.312, 0.255, 10.596], [7.524, 7.031, 5.613], [3.862, 5.778, 11.551], [1.393, 1.661, 10.01], [2.306, 0.413, 6.238], [3.867, 0.505, 9.856], [7.704, 5.474, 5.951], [7.001, 9.549, 8.794], [0.225, 5.644, 5.744], [2.143, 3.384, 6.008], [7.676, 8.526, 6.175], [5.615, 3.677, 7.79], [6.231, 4.824, 5.544], [2.024, 1.841, 5.505], [5.004, 6.879, 9.614], [9.135, 1.895, 10.458], [0.423, 7.21, 5.288], [0.58, 5.734, 7.338], [1.295, 9.807, 5.573], [1.266, 4.502, 5.179], [0.193, 8.676, 6.013], [5.056, 6.808, 11.254], [7.702, 5.066, 11.321], [7.914, 1.443, 9.565], [6.518, 6.162, 11.664], [10.396, 6.893, 11.357], [2.465, 3.779, 12.013], [1.307, 3.275, 13.055], [9.018, 6.81, 21.986], [3.274, 9.504, 15.821], [7.269, 9.562, 23.759], [5.521, 8.274, 23.38], [7.628, 8.702, 19.37], [2.023, 4.29, 21.796], [2.097, 9.637, 18.612], [3.772, 1.88, 23.818], [8.813, 2.352, 14.791], [5.318, 5.744, 17.384], [1.227, 2.977, 18.527], [9.025, 3.031, 23.384], [0.27, 0.446, 22.285], [5.526, 4.282, 21.799], [0.274, 1.88, 23.813], [4.006, 0.415, 20.155], [6.236, 3.799, 19.043], [7.183, 0.534, 20.218], [9.019, 8.274, 23.378], [2.15, 1.147, 19.296], [3.766, 9.564, 23.754], [7.27, 7.122, 23.806], [3.357, 2.866, 19.826], [2.136, 5.911, 18.215], [5.666, 1.28, 18.426], [7.258, 6.009, 20.194], [7.27, 5.691, 22.28], [9.026, 10.441, 19.209], [6.846, 1.208, 16.004], [2.72, 1.245, 17.262], [1.513, 7.76, 19.077], [0.299, 0.674, 20.039], [8.854, 7.084, 19.601], [3.768, 7.124, 23.806], [3.77, 4.319, 23.752], [1.309, 2.779, 16.345], [4.645, 4.614, 15.756], [0.266, 9.565, 23.75], [3.769, 5.693, 22.28], [4.999, 7.775, 16.592], [5.456, 9.61, 17.394], [7.274, 1.878, 23.821], [3.771, 0.446, 22.292], [0.272, 4.321, 23.747], [1.642, 6.022, 16.123], [5.524, 9.532, 21.801], [2.021, 6.812, 21.982], [5.525, 3.028, 23.386], [2.023, 1.56, 21.998], [6.899, 7.203, 16.129], [5.52, 6.806, 21.989], [3.711, 5.498, 20.199], [2.018, 9.536, 21.796], [9.023, 4.285, 21.796], [2.023, 3.032, 23.382], [5.524, 1.557, 22.004], [5.757, 9.682, 19.421], [8.005, 9.994, 14.205], [9.021, 1.56, 22.0], [7.272, 0.443, 22.293], [8.559, 1.644, 18.083], [0.364, 5.897, 20.096], [2.204, 9.045, 13.118], [2.019, 8.276, 23.375], [5.437, 4.044, 14.09], [1.941, 4.502, 19.62], [0.27, 5.695, 22.274], [7.275, 4.318, 23.754], [9.014, 9.535, 21.799], [5.456, 5.856, 19.336], [7.049, 2.719, 17.416], [0.271, 7.125, 23.802], [1.259, 6.102, 11.643], [0.398, 4.535, 13.524], [5.064, 2.887, 16.62], [8.822, 6.377, 17.774], [9.203, 4.243, 14.406], [0.24, 9.418, 14.845], [6.397, 2.078, 13.63], [4.56, 0.872, 14.511], [5.254, 2.376, 20.024], [4.936, 7.79, 18.98], [9.279, 9.752, 17.362], [0.316, 1.043, 16.322], [7.608, 4.462, 16.36], [4.654, 0.774, 16.48], [4.083, 9.528, 13.583], [7.398, 7.968, 13.733], [8.841, 0.426, 15.76], [10.288, 8.496, 19.583], [1.435, 9.814, 16.54], [1.091, 7.82, 17.129], [3.625, 6.565, 15.711], [2.74, 4.212, 16.076], [7.943, 4.113, 12.622]]}, "structure_after_r2SCAN": {"cell_angstrom": [10.5, 10.5, 29.0], "elements": "O O Si O Si O O O O O Si Si O O O O O O O Si O O Si O O O O O Si O O O O Si O Si O Si O O Si O O O Si O O O Si O Si Si Si Si Si O O O O O O O O O Si Si Si Si O Si O Si O O O Hf O O O O O O O Hf Hf O O O O O Hf Hf O O O O O O Hf Hf O O Hf O Hf O O Hf Hf O Hf Hf O O Hf O Hf O O Hf O O O O O O Hf O Hf O O Hf O O O Hf O Hf Hf O O Hf Hf O O O O O Zr O Pr O Zr O O O O Zr Zr Pr Zr O Zr O O O O", "tags": "11101100100001111100010011001010101110101001101101000000001100000111111121221212111222211121221111211111122112211222122221212222112211121122211211111111111111111111111", "positions_angstrom": [[1.428, 2.43, 14.351], [10.459, 3.886, 9.492], [2.263, 0.483, 9.401], [2.556, 7.418, 8.649], [0.07, 2.53, 10.445], [0.069, 7.443, 9.792], [2.048, 0.667, 7.822], [3.734, 3.728, 5.888], [1.634, 9.547, 9.791], [0.396, 8.59, 7.604], [4.088, 7.032, 8.299], [5.14, 9.681, 6.77], [4.251, 5.845, 7.211], [8.38, 6.294, 14.829], [5.003, 0.288, 12.139], [8.993, 5.94, 11.172], [0.813, 7.115, 14.36], [-0.262, 4.518, 16.07], [7.866, 5.01, 7.499], [4.957, 4.532, 6.573], [5.914, 10.472, 7.971], [8.284, 10.433, 9.142], [1.022, 4.642, 8.462], [4.654, 8.32, 7.509], [6.432, 1.435, 10.34], [6.119, 9.36, 10.154], [7.579, 8.41, 7.8], [7.849, 2.363, 8.239], [7.623, 6.136, 16.289], [9.134, 9.117, 5.728], [0.168, 2.55, 12.035], [1.551, 3.405, 7.55], [7.198, 4.326, 9.893], [1.189, 8.236, 8.952], [9.977, 8.077, 12.369], [0.555, 8.496, 13.583], [5.014, 8.714, 14.703], [7.139, 3.821, 8.319], [4.835, 8.101, 12.198], [9.204, 5.132, 5.356], [2.368, 5.193, 11.193], [6.347, 9.361, 5.694], [3.873, 10.435, 6.096], [2.202, 5.005, 9.556], [5.279, 0.246, 10.57], [7.524, 7.031, 5.613], [3.817, 5.764, 11.542], [1.367, 1.664, 10.014], [2.306, 0.413, 6.238], [3.845, 0.505, 9.817], [7.704, 5.474, 5.951], [7.001, 9.549, 8.794], [0.225, 5.644, 5.744], [2.143, 3.384, 6.008], [7.676, 8.526, 6.175], [5.615, 3.677, 7.79], [6.231, 4.824, 5.544], [2.024, 1.841, 5.505], [4.988, 6.874, 9.614], [9.097, 1.895, 10.444], [0.423, 7.21, 5.288], [0.58, 5.734, 7.338], [1.295, 9.807, 5.573], [1.266, 4.502, 5.179], [0.193, 8.676, 6.013], [4.987, 6.822, 11.249], [7.61, 5.089, 11.278], [7.886, 1.438, 9.56], [6.487, 6.251, 11.644], [10.292, 6.892, 11.285], [2.313, 3.864, 12.118], [1.097, 3.329, 13.08], [8.488, 6.871, 21.838], [2.818, 9.694, 15.609], [6.739, 9.624, 23.612], [4.991, 8.335, 23.232], [7.124, 8.779, 19.219], [1.493, 4.351, 21.648], [1.617, 9.713, 18.474], [3.243, 1.941, 23.67], [8.414, 2.452, 14.698], [4.904, 5.791, 17.255], [0.726, 3.044, 18.428], [8.495, 3.092, 23.236], [-0.26, 0.507, 22.138], [4.997, 4.343, 21.651], [-0.256, 1.941, 23.665], [3.499, 0.486, 20.01], [5.751, 3.868, 18.947], [6.663, 0.602, 20.08], [8.489, 8.336, 23.23], [1.645, 1.212, 19.182], [3.236, 9.625, 23.606], [6.74, 7.184, 23.658], [2.854, 2.951, 19.701], [1.636, 5.989, 18.072], [5.191, 1.36, 18.286], [6.747, 6.096, 20.05], [6.74, 5.752, 22.132], [8.519, 10.488, 19.069], [6.374, 1.359, 15.869], [2.269, 1.339, 17.168], [0.992, 7.853, 18.895], [-0.216, 0.741, 19.897], [8.357, 7.157, 19.488], [3.238, 7.186, 23.658], [3.24, 4.381, 23.604], [0.896, 2.859, 16.299], [4.212, 4.694, 15.616], [-0.264, 9.627, 23.602], [3.239, 5.754, 22.132], [4.592, 7.829, 16.518], [4.936, 9.709, 17.261], [6.745, 1.939, 23.673], [3.241, 0.507, 22.144], [-0.258, 4.382, 23.599], [1.214, 6.118, 15.979], [4.994, 9.594, 21.653], [1.491, 6.874, 21.834], [4.995, 3.09, 23.238], [1.493, 1.622, 21.85], [6.477, 7.258, 15.998], [4.99, 6.868, 21.842], [3.19, 5.587, 20.053], [1.488, 9.597, 21.648], [8.493, 4.346, 21.648], [1.494, 3.093, 23.234], [4.994, 1.618, 21.857], [5.254, 9.76, 19.274], [7.594, 10.178, 14.096], [8.491, 1.622, 21.852], [6.742, 0.504, 22.145], [8.055, 1.692, 17.943], [-0.157, 5.979, 19.955], [1.922, 9.114, 12.949], [1.49, 8.338, 23.227], [5.15, 4.103, 14.05], [1.425, 4.593, 19.487], [-0.26, 5.756, 22.126], [6.745, 4.38, 23.606], [8.485, 9.597, 21.652], [4.958, 5.893, 19.207], [6.576, 2.828, 17.312], [-0.259, 7.186, 23.654], [1.189, 6.185, 11.662], [0.142, 4.567, 13.506], [4.572, 3.008, 16.563], [8.4, 6.49, 17.65], [8.892, 4.322, 14.354], [-0.089, 9.544, 14.645], [6.152, 2.108, 13.525], [4.175, 1.009, 14.347], [4.741, 2.435, 19.881], [4.486, 7.844, 18.813], [8.781, 9.805, 17.221], [-0.143, 1.14, 16.244], [7.241, 4.534, 16.286], [4.203, 0.903, 16.326], [3.765, 9.653, 13.502], [6.993, 8.08, 13.689], [8.38, 0.558, 15.694], [9.778, 8.587, 19.437], [1.006, 9.93, 16.369], [0.63, 7.931, 16.953], [3.206, 6.677, 15.614], [2.292, 4.318, 15.922], [7.726, 4.104, 12.549]]}, "notes_on_the_results": {"known_limit": "Where our DFT code holds a lanthanide's 4f shell in the core, it uses pslibrary's PAW files with an added f projector. That projector was set by agreement with VASP, so a repeat in VASP isn't wholly independent. "}, "run_times": ["melt and quench of 2 cells with the learned potential PET-MAD, 64 runs (167 atoms): 2,138 to 7,939 s each on 4 vCPUs (AMD EPYC, Intel Xeon).", "r²SCAN relaxation in our DFT code, 128 runs (167 atoms): 136 to 1,283 s each on 16 vCPUs (AMD EPYC, Intel Xeon).", "HSE06 single point in our DFT code, 4 runs (167 atoms): 531 to 1,352 s each on 16 vCPUs (AMD EPYC, Intel Xeon)."]}